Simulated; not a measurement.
{"property": "capture of carriers at a defect's level", "host": "β-Si₃N₄", "formula": "Si3N4", "space_group": "P6_3/m", "defect": "P on a site of Si next to Ti on a site of Si", "symbol": "P_Si–Ti_Si", "level": "(-2/-3)", "method": "Every value is calculated by DFT, and not measured, in our plane-wave PAW DFT code. Each is under its method's name: the screened hybrid HSE06; DD-r²SCAN, which is r²SCAN with a share of 1/ε∞ = 0.248 of unscreened exact exchange; the middle-range hybrid HISS; or plain r²SCAN, whose gap is too narrow. The cell has 168 sites, on r²SCAN's lattice, with one mean-value k-point and smooth cutoffs centred on 480 eV (HSE06 and HISS) and 510 eV (DD-r²SCAN and r²SCAN). Each charge's start came from a search of many sites, shapes and spins in r²SCAN and HSE06, on an earlier build. HSE06 relaxed those starts. To find two states that a downhill path joins, one charge's structure is then given the other charge and relaxed. Each method relaxed both states at those spins, and followed each along the line through the minima, with closed shells kept unpolarised. Lower electronic states were searched for at both minima's structures, and not at the other points. The points take a looser SCF tolerance than the default, which moved a test's energy by under 0.2 meV. Where the carrier leaves its orbital on the defect, the difference of the two curves is extended as a straight line. Levels have Kumagai and Oba's correction (Phys. Rev. B 89, 195205), and count from that method's own band edges. The ions beyond the cell are added, as a second vibration that a point charge displaces, to the relaxation energies, Huang–Rhys factors, light, barriers and cross-sections. Cross-sections follow Alkauskas, Yan and Van de Walle (Phys. Rev. B 90, 075202), on each method's anharmonic curves. All take HSE06's electron–phonon coupling with the bands within 26 meV of the edge, uncorrected for the cell's charge, and a point charge's Sommerfeld factor at HSE06's harmonic mean mass. That analysis is by our own code. There is no spin–orbit coupling, dispersion term, vibrational entropy or narrowing of the gap by vibrations.", "lab_check": {"result": "This kind missed most of the marks that were set before it was compared with measurements. Only its levels passed. The figures are HSE06's, mostly for Si, Ge and GaN, and no gate oxide or silicon nitride was checked.", "levels": "Passed in HSE06 and DD-r²SCAN, and missed in the other two. 55 of 57 were found, and missed by 0.13 eV on average (10% of the gap), and by up to 0.67. DD-r²SCAN's missed by 0.13, HISS's by 0.18 and r²SCAN's by 0.28. Differences within a host missed by 0.14 eV, which is 90% of their mean size, though those over 0.2 eV had the right sign in 93% of pairs. The only three in oxides (Ga₂O₃ and ZnO) were all about 0.4 eV too shallow (34 to 71% of their depth). HSE06's gaps of GaN and AlN are 8% too narrow, and the other hybrids' 5 to 16% too wide. Oxides' gaps may be further off.", "relaxation_energies": "Missed. 20 were too large by 0.17 eV on average (53% of the measured mean), as an offset and not a factor, and the other hybrids' were larger still. In GaN about 0.07 eV of that comes from how the measured ones are defined. Changes within a host were good to 28%, and those over 0.1 eV had the right sign in 96% of pairs. Ten phonon energies were 37% too low, largely as they leave out the ions beyond the cell.", "light": "Missed. All 16 energies were too low, by 0.45 eV on average (17%; DD-r²SCAN's missed by 12% and HISS's by 11%) and by up to 1.3 in ZnO, though changes over 0.2 eV within a host all had the right sign. Ten widths in GaN were within 11% on average, but their order was unreliable.", "cross_sections": "Missed badly. 30 of 44 got a value. The 16 that release under three times their relaxation energy were off by a median factor of 10, and by up to 10⁵. The other 14 were off by a median factor of about 6,000, and by up to 10¹⁰ or more, nearly all too low, as were all 7 at attractive centres.", "barriers": "Missed. The cross-sections' own had a value for only 11, which missed by 0.02 eV on average, or as much as their size. Of the 16 classical barriers on the curves, 8 were under 0.1 eV, and the rest were 0.12 to 2.3 eV. So a high barrier or a small cross-section here doesn't show that the real capture is slow."}, "known_error": "A random sample, of 69 levels of 25 defects, was repeated in HSE06 in a cell about twice as large, at one k-point. In gaps over 2 eV the levels moved by 0.3% of the gap on average, the relaxation energies by 1.5% of their mean and the barriers by 5% of theirs. In narrower gaps those were 1.3%, 7% and 27%, the last mostly in a few cases. Cross-sections typically moved under twofold, but at worst by over 10⁵ (in Ge). By the later, fuller set of those repeats, about one in nine distances between the minima, and one in seven Huang–Rhys factors, moved by 10% or more. Searching 26 crossings in all coordinates changed their barriers by about 20% of their mean, and lowered 5 by over 0.1 eV. In a small cell, VASP's HSE06 repeated 172 sums of the two relaxation energies to 0.3% of their mean in the wider gaps, and to 0.5% in the narrower. In one more it ended in another electronic state, and was 55% higher. A barrier that rests on an extended curve is rough. Searching 61 defects again, with three times the random moves, found a lower state at 7 of their 183 stable charges (4%).", "definitions": "Q is the mass-weighted distance along the straight line from the higher charge's minimum (x = 0) to the lower's (x = 1). A charge's relaxation energy is its energy at the other's structure above its own minimum. Its phonon energy is from the cell's curvature along Q about that minimum, and its Huang–Rhys factor counts the phonons in its relaxation. A barrier on the curves is the least classical energy at which the two states meet, with the carrier at its band's edge. Tunnelling or a crossing off the line can make a real activation energy far lower, and a repulsive centre's field adds to it. Marcus's is (released − λ)²/4λ, for the mean relaxation energy λ, where the two are within twofold. A capture is inverted if it releases more than the final charge's relaxation energy. Light's energies are vertical ones, between the level and that band's edge. They're given where they lie in the gap and both charges keep the carrier on the defect, and don't show that it glows. A width is at half height, for a Gaussian. It takes one vibration along the line for all those in the cell, and so is narrower than they would give wherever soft and stiff ones both take part. A cross-section is for direct capture by many phonons alone, into one final structure, and is the coefficient over √(3kT/m), with the density-of-states mass. It leaves out capture through excited or hydrogen-like states, other vibrations, Auger capture and light, so a real one can be far larger. The carrier is taken to be in its band, though many oxides trap holes by themselves. A host's atom between the sites, with an empty site beside it, has sometimes just swung aside by about 1 Å, with its bonds whole. A small v is a vacancy.", "notes_with_values_in_HSE06_unless_they_name_another_method": ["Some of these results are doubtful; see the notes after them."], "band_gap_eV": {"HSE06": 5.77, "DD-r²SCAN": 6.95, "HISS": 6.62, "r²SCAN": 4.99}, "level_above_valence_band_eV": {"HSE06": 5.7, "DD-r²SCAN": 6.3, "HISS": 6.31, "r²SCAN": 4.88}, "distance_between_the_minima_u½Å": {"HSE06": 2.63, "DD-r²SCAN": 1.88, "HISS": 1.68, "r²SCAN": 2.54}, "longest_move_of_an_atom_Å": {"HSE06": 0.28, "DD-r²SCAN": 0.2, "HISS": 0.18, "r²SCAN": 0.29}, "part_of_each_relaxation_energy_from_ions_beyond_the_cell_eV": 0.21, "states": [{"charge": -2, "net_spin_μB": 1, "structure_in_HSE06": "One P lies between the sites, with 3 N at 1.66 to 1.77 Å. One Ti lies on a 4-fold site of Si, with 4 N at 1.93 to 1.99 Å. A 4-fold site of Si is empty, 1.50 Å from the P and 2.73 Å from the Ti. Those two atoms are 3.25 Å apart.", "relaxation_energy_eV": {"HSE06": 1.59, "DD-r²SCAN": 0.91, "HISS": 0.82, "r²SCAN": 1.45}, "phonon_energy_meV": {"HSE06": 45, "DD-r²SCAN": 41, "HISS": 43, "r²SCAN": 44}, "Huang_Rhys_factor": {"HSE06": 33.0, "DD-r²SCAN": 19.0, "HISS": 16.0, "r²SCAN": 30.0}}, {"charge": -3, "net_spin_μB": 0, "structure_in_HSE06": "One P lies between the sites, with 3 N at 1.62 to 1.78 Å. One Ti lies 0.36 Å from a 4-fold site of Si, with 4 N at 1.93 to 2.08 Å. A 4-fold site of Si is empty, 1.56 Å from the P and 2.77 Å from the Ti. Those two atoms are 3.37 Å apart.", "relaxation_energy_eV": {"HSE06": 1.09, "DD-r²SCAN": 0.79, "HISS": 0.76, "r²SCAN": 1.1}, "phonon_energy_meV": {"HSE06": 41, "DD-r²SCAN": 40, "HISS": 42, "r²SCAN": 42}, "Huang_Rhys_factor": {"HSE06": 23.0, "DD-r²SCAN": 16.0, "HISS": 15.0, "r²SCAN": 23.0}}], "electron_capture": {"reaction": "P_Si–Ti_Si(-2) + e⁻ → P_Si–Ti_Si(-3)", "centre": "repulsive", "energy_released_eV": {"HSE06": 0.07, "DD-r²SCAN": 0.65, "HISS": 0.32, "r²SCAN": 0.11}, "barrier_on_the_curves_eV": {"DD-r²SCAN": 0.01, "HISS": 0.07}, "Marcus's_barrier_eV": {"HSE06": 0.3, "DD-r²SCAN": 0.01, "HISS": 0.07, "r²SCAN": 0.27}, "absorbed_light_that_frees_the_carrier_eV": {"HSE06": 1.66, "DD-r²SCAN": 1.57, "HISS": 1.14, "r²SCAN": 1.56}, "doubts_on_the_cross_section": "A point charge overstates the repulsion of so heavy or weakly screened a carrier.", "direct_multiphonon_cross_section_at_300_K_cm²": {"HSE06": "under 1e-24", "DD-r²SCAN": 3.6e-20, "HISS": 3e-21, "r²SCAN": 1.3e-24}, "in_HSE06": {"coupling_eV_per_u½Å": 0.023, "coupling_taken_at": "P_Si–Ti_Si(-3)", "Sommerfeld_factor_at_300_K": 1.1e-05}}, "hole_capture": {"reaction": "P_Si–Ti_Si(-3) + h⁺ → P_Si–Ti_Si(-2)", "centre": "attractive", "energy_released_eV": {"HSE06": 5.7, "DD-r²SCAN": 6.3, "HISS": 6.31, "r²SCAN": 4.88}, "barrier_rests_on_an_extended_curve_in": "HSE06 and r²SCAN", "barrier_on_the_curves_eV": {"HSE06": "over 2.5", "DD-r²SCAN": "over 2.5", "HISS": "over 2.5", "r²SCAN": "over 2.5"}, "Marcus's_barrier_eV": {"HSE06": "over 2.5", "DD-r²SCAN": "over 2.5", "HISS": "over 2.5", "r²SCAN": "over 2.5"}, "emitted_light_eV": {"HSE06": 4.11, "DD-r²SCAN": 5.39, "HISS": 5.49, "r²SCAN": 3.43}, "its_width_at_0_K_eV": {"HSE06": 0.66, "DD-r²SCAN": 0.56, "HISS": 0.55, "r²SCAN": 0.65}, "doubts_on_the_cross_section": "In HSE06 the capture releases over three times its relaxation energy, where one vibration gives far too little, and other routes usually take over. An attractive centre often captures much faster through its hydrogen-like states.", "direct_multiphonon_cross_section_at_300_K_cm²": {"HSE06": "under 1e-24", "DD-r²SCAN": "under 1e-24", "HISS": "under 1e-24", "r²SCAN": "under 1e-24"}, "in_HSE06": {"coupling_eV_per_u½Å": 0.04, "coupling_taken_at": "P_Si–Ti_Si(-3)", "Sommerfeld_factor_at_300_K": 62.0}}, "agreement_between_methods": {"the_level_lies": {"in the gap's upper half": "HSE06, DD-r²SCAN, HISS and r²SCAN"}, "the_lower_barrier_on_the_curves_is": {"the electron's": "HSE06, DD-r²SCAN, HISS and r²SCAN"}, "the_electron's_capture_is": {"not inverted": "HSE06, DD-r²SCAN, HISS and r²SCAN"}, "the_hole's_capture_is": {"inverted": "HSE06, DD-r²SCAN, HISS and r²SCAN"}, "range_of_λ_among_the_hybrids_as_percent_of_its_mean": 55}, "atoms_in_HSE06": {"orbital_that_takes_the_carrier": "By Löwdin's projections at x = 0.5 and one k-point, which can make like atoms differ, it has 62% on Ti1 (mostly d) and 9% on Si1 (mostly p), and 3% on the half of the atoms that is furthest from the defect.", "columns": "atom | place at x = 0, in Å from the defect's middle | move to x = 1, in Å | moments at x = 0 and 1, in μB | Bader charges likewise", "nearest_atoms": ["P1 | 0.84 0.58 -0.99 | 0.01 0.09 -0.08 | 0.01 0.00 | 2.10 2.10", "Ti1 | -0.41 -0.37 1.86 | 0.14 -0.13 0.02 | 0.81 0.00 | 1.92 1.75", "N1 | 0.70 -0.49 0.27 | 0.01 0.20 -0.04 | 0.02 0.00 | -2.17 -2.21", "N2 | -0.58 1.57 -0.89 | -0.02 0.04 -0.04 | 0.00 0.00 | -2.30 -2.31", "N3 | 0.60 -0.51 -2.36 | -0.02 -0.01 -0.01 | 0.00 0.00 | -2.29 -2.29", "N4 | -2.10 -0.94 -0.81 | -0.01 0.00 -0.04 | 0.00 0.00 | -2.31 -2.31", "N5 | -2.23 -0.99 2.10 | 0.06 0.00 -0.03 | 0.01 0.00 | -2.23 -2.25", "N6 | 0.47 -0.71 3.61 | -0.01 0.03 0.07 | 0.02 0.00 | -2.26 -2.28", "N7 | -0.60 1.61 2.02 | 0.01 -0.06 0.00 | 0.02 0.00 | -2.25 -2.26", "N8 | 2.99 -1.02 -0.93 | -0.05 0.00 0.06 | 0.00 0.00 | -2.38 -2.35", "Si1 | 2.10 -1.39 0.54 | -0.20 0.03 0.20 | 0.02 0.00 | 3.18 2.78", "N9 | -0.62 -3.22 2.02 | -0.02 -0.03 0.01 | 0.00 0.00 | -2.39 -2.39", "Si2 | 2.01 -1.37 3.51 | -0.05 0.01 -0.09 | 0.02 0.00 | 3.19 3.14", "N10 | 2.85 -0.90 4.97 | -0.01 -0.01 -0.03 | 0.00 0.00 | -2.40 -2.39"]}, "curves_in_HSE06": {"columns": "x | Q in u½Å | the cell's energy in eV above its own minimum, of P_Si–Ti_Si(-2) | of P_Si–Ti_Si(-3). Brackets mark a point that the curve leaves out, as one charge's electrons are changing their state there or before it, and a dash one that wasn't obtained.", "points": ["-1.17 | -3.06 | 2.612 | (4.030)", "-0.87 | -2.29 | 1.412 | 2.799", "-0.58 | -1.53 | 0.613 | 1.930", "-0.30 | -0.79 | 0.158 | 1.337", "0.00 | 0.00 | 0.000 | 0.883", "0.25 | 0.66 | 0.098 | 0.563", "0.50 | 1.31 | 0.374 | 0.279", "0.75 | 1.97 | 0.803 | 0.078", "1.00 | 2.63 | 1.385 | 0.000", "1.34 | 3.53 | 2.506 | 0.196", "1.59 | 4.17 | 3.585 | 0.636", "1.84 | 4.83 | (4.944) | 1.434", "2.08 | 5.47 | – | 2.634"]}, "host_crystal": {"primitive_cell_Å": ["0.0000 0.0000 -2.9061", "3.8027 -6.5865 0.0000", "-7.6055 0.0000 0.0000"], "supercell_matrix": [[0, 2, 1], [0, 1, -1], [-4, -1, 0]], "nearest_image_Å": 13.2, "means_over_directions_in_r²SCAN": {"optical_permittivity": 4.02, "static_permittivity": 7.75, "mean_longitudinal_optical_phonon_meV": 130}, "masses_of_one_band_and_valley_in_HSE06": {"electron": {"density_of_states": 0.71, "harmonic_mean": 0.47}, "hole": {"density_of_states": 1.0, "harmonic_mean": 0.96}}}, "notes_on_the_results": {"notes_with_values_in_HSE06_unless_they_name_another_method": ["In P_Si–Ti_Si(-2), P has left its site.", "This P_Si–Ti_Si(-3) lies 0.23 eV above the lowest that was found at that charge, and so is metastable. The level between the two charges' lowest states is at 5.47 eV from the valence band's edge.", "In P_Si–Ti_Si(-3), P has left its site.", "At its own structure P_Si–Ti_Si(-3) has a lower electronic state than the one whose values are given: by 0.25 eV in DD-r²SCAN (net spin 2 μB) and 0.27 eV in HISS (net spin 2 μB).", "At the other charge's structure P_Si–Ti_Si(-3) has a lower electronic state than the one whose values are given: by 0.63 eV in HSE06 (net spin 2 μB), 0.34 eV in DD-r²SCAN (net spin 2 μB), 0.30 eV in HISS (net spin 2 μB) and 0.55 eV in r²SCAN (net spin 2 μB)."]}, "run_times": ["HSE06 relaxation and search for lower electronic states in our DFT code, 4 runs (168 atoms): 30 to 38 s each on one H100.", "HSE06 in our DFT code: both charges' relaxations, the points of both curves, and the searches for lower electronic states (168 atoms): 214 s on one H100.", "HSE06 relaxation of the perfect supercell, and band edges in the primitive cell, in our DFT code (168 atoms): 27 s on one H200.", "HSE06 electron–phonon couplings with the band edges in our DFT code (168 atoms): 48 s on one H100.", "DD-r²SCAN in our DFT code: both charges' relaxations, the points of both curves, and the searches for lower electronic states (168 atoms): 360 s on one H100.", "DD-r²SCAN relaxation of the perfect supercell, and band edges in the primitive cell, in our DFT code (168 atoms): 17 s on one H200.", "HISS in our DFT code: both charges' relaxations, the points of both curves, and the searches for lower electronic states (168 atoms): 383 s on one H100.", "HISS relaxation of the perfect supercell, and band edges in the primitive cell, in our DFT code (168 atoms): 37 s on one H200.", "r²SCAN in our DFT code: both charges' relaxations, the points of both curves, and the searches for lower electronic states (168 atoms): 685 s on 32 vCPUs (Intel Xeon 6975P-C).", "r²SCAN relaxation of the perfect supercell, and band edges in the primitive cell, in our DFT code (168 atoms): 12 s on 32 vCPUs (AMD EPYC)."]}